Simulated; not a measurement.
{"material": "amorphous SiO₂/largely crystalline HfO₂ with an oxide layer of 75% Sn and 25% Ca", "family": "dipole layers between amorphous silica and largely crystalline hafnia", "design": {"dopant": "Ca", "codopant": "Sn", "share": 75}, "added_cations_1e14_per_cm2": {"Ca": 1.81, "Sn": 5.44}, "method": "Learned potentials made this structure. NEP89 quenched the two films, and PET-MAD relaxed them, and then, with every mass set to 25 u, melted the middle of the stack at 5000 K, held it at 3200 K for 4.5 ps, cooled it to 1400 K in 9 ps and then to 100 K, and relaxed it. r²SCAN at 500 eV (PAW, Γ point, dipole correction) then relaxed it for up to 12 steps, towards 0.12 eV/Å. Atoms tagged 0 stayed where the potentials put them, and those tagged 2 moved as one body. The undoped stacks' and crystalline oxides' values were calculated beforehand in the DFT code, with the same PAW files. A threshold shift is the vacuum step of a blank, which is the same stack with a layer of HfO₂, less this stack's.", "check_against_measurements": "This method missed its check: for six elements, differences between mean shifts were 0.32 V off, where 0.25 was allowed and predicting no change gives 0.44. That supports a large change's direction, and not its size. The other quantities are unchecked. No measured shift was compared for Ca. No measured shift was compared for Sn.", "limits": "There is no silicon channel, gate metal or fixed charge, and the layer was put at the interface by hand. The potentials have no explicit long-range electrostatics. PET-MAD's energies favour large dipoles more than r²SCAN's do, so it probably exaggerates differences between layers. The slab's free faces can set its gap. The melt's height is fixed by an assumed volume for each oxide, which the added thickness mostly repeats.", "note": "This is one small glass. Its step scatters from glass to glass by 0.6 to 1.2 V, depending on the layer, so only the mean of many is a prediction. A state's shares are as the DFT code divides it among the atoms, and another division would give other shares.", "zero_of_the_shifts": "The blank only adds HfO₂ to HfO₂, which should shift nothing, yet its vacuum step lies 0.26 ± 0.05 V from that of the stack with no layer, for an unknown cause. So the zero of these shifts is unsure by about that much, and those from the blank were mostly more negative than the measured ones. This layer's mean shift is negative from the blank and positive from the stack with no layer, so the calculation doesn't show which way it moves a threshold.", "threshold_shift_of_all_cells_V": {"mean": -0.205, "standard_error": 0.081, "cells": 120, "mean_from_the_stack_with_no_layer": 0.043}, "r2SCAN": {"vacuum_step_hafnia_less_silica_eV": -1.102, "slab_gap_eV": 2.418, "highest_filled_state_shares": {"O": 0.95, "Si": 0.0, "Hf": 0.05, "Sn": 0.0, "Ca": 0.0}, "lowest_empty_state_shares": {"O": 0.58, "Si": 0.02, "Hf": 0.03, "Sn": 0.37, "Ca": 0.01}, "threshold_shift_V": -0.723, "largest_force_left_eV_per_angstrom": 1.45, "dopants": {"Ca": {"effective_coordination_number": 5.05, "oxygen_bond_angstrom": 2.356, "share_of_its_oxygens_on_Si": 0.64, "share_of_its_oxygens_on_Hf": 0.36}, "Sn": {"effective_coordination_number": 5.08, "oxygen_bond_angstrom": 2.037, "share_of_its_oxygens_on_Si": 0.38, "share_of_its_oxygens_on_Hf": 0.54}}, "Si_O_Si_bridges": 42, "oxygens_on_one_Si": 12, "O_O_bonds": 0}, "structure_from_the_learned_potentials": {"cell_angstrom": [10.5, 10.5, 29.0], "elements": "O Si O O O O O O Si Si O O O Si O O O Si O O Si O O O Si Si O Si Si Si Si O O O O O O Si Si O Si O Si O O O O O Si Si O O O Si O O O Si O O Si O Si O O Si Si O O O O O Hf O O O Hf O O O O O O O O O Hf O Hf O O O O O O O Hf O O O O O Hf O Hf O O O Hf O Hf Hf Hf O O O Hf O Hf Hf O O O Hf Hf O Hf O Hf O O Hf O O O Hf O Hf Hf Hf O Hf O O Sn Sn O Sn O O O Sn O O O O Sn O O Sn O O Ca Ca O O", "tags": "1100001100011111010100011011000110001000100101011100010010010101011010002121112222112222121221221112211112122222121211112112212221221111121221111111111111111111111111", "positions_angstrom": [[0.456, 4.573, 11.686], [0.828, 1.052, 9.427], [7.84, 9.416, 5.737], [8.157, 5.403, 7.526], [1.144, 0.239, 5.984], [3.814, 4.537, 5.724], [7.327, 8.848, 10.279], [3.682, 5.478, 12.107], [5.002, 1.686, 6.259], [2.759, 5.348, 6.687], [5.724, 2.92, 5.514], [4.768, 3.302, 13.331], [6.976, 0.852, 9.625], [4.824, 9.342, 11.821], [4.934, 9.739, 10.239], [5.028, 7.725, 11.958], [7.448, 3.324, 9.035], [9.368, 4.992, 11.508], [1.737, 1.59, 8.106], [3.379, 9.824, 12.265], [8.158, 5.497, 5.899], [0.932, 2.723, 5.786], [3.029, 6.828, 6.106], [9.145, 5.089, 9.898], [8.593, 9.057, 11.293], [9.995, 9.21, 8.789], [9.799, 8.612, 10.288], [1.036, 3.049, 11.741], [6.322, 9.556, 6.303], [4.019, 7.942, 6.721], [8.679, 4.283, 8.577], [5.293, 5.8, 10.058], [8.153, 8.509, 12.816], [1.177, 5.092, 6.586], [6.14, 9.698, 7.921], [0.122, 8.522, 5.741], [8.46, 3.829, 12.174], [4.744, 5.787, 8.583], [5.435, 4.437, 5.968], [9.903, 0.354, 8.839], [5.091, 6.149, 11.65], [5.652, 0.36, 5.643], [0.051, 3.935, 6.364], [6.333, 5.411, 12.36], [9.838, 3.474, 7.758], [5.53, 2.786, 10.544], [8.956, 8.503, 7.777], [1.545, 10.48, 10.436], [1.808, 9.672, 11.887], [6.269, 2.241, 9.206], [4.578, 7.365, 8.158], [5.369, 8.294, 5.889], [9.338, 4.465, 5.41], [0.89, 1.216, 14.136], [8.583, 6.984, 5.499], [2.973, 9.179, 6.63], [0.489, 2.319, 10.394], [1.333, 9.26, 6.588], [5.412, 1.902, 7.805], [2.634, 3.065, 11.793], [9.041, 8.372, 6.155], [5.865, 10.121, 12.758], [1.845, 1.586, 6.486], [9.907, 0.975, 14.862], [5.596, 4.886, 7.53], [3.396, 4.028, 12.922], [6.353, 9.873, 9.498], [3.397, 1.702, 6.077], [1.412, 8.149, 11.99], [3.217, 5.222, 8.27], [0.969, 8.95, 8.144], [6.674, 5.241, 5.269], [6.353, 7.733, 23.304], [5.832, 9.126, 17.62], [10.309, 5.994, 23.678], [3.509, 3.774, 17.814], [7.437, 10.017, 18.549], [0.767, 0.098, 17.465], [2.251, 9.49, 23.725], [5.056, 9.482, 23.674], [2.57, 4.235, 21.901], [10.35, 4.246, 21.714], [0.792, 3.408, 16.36], [0.719, 7.951, 18.365], [2.252, 5.984, 23.719], [7.825, 0.736, 21.913], [6.351, 0.733, 23.301], [7.497, 9.487, 23.731], [2.126, 2.194, 17.167], [10.356, 0.737, 21.718], [9.148, 6.362, 17.431], [10.302, 2.498, 23.668], [2.575, 0.735, 21.91], [9.54, 3.99, 18.054], [5.106, 7.727, 21.716], [7.828, 7.74, 21.92], [2.171, 9.358, 18.503], [2.023, 1.372, 15.273], [10.07, 8.328, 15.01], [5.099, 4.232, 21.708], [2.245, 2.489, 23.72], [3.501, 7.816, 18.081], [4.757, 0.639, 19.545], [8.988, 9.572, 19.955], [3.048, 5.91, 17.633], [10.358, 7.751, 21.725], [6.787, 4.226, 19.063], [7.822, 4.241, 21.908], [3.69, 5.984, 22.191], [7.493, 2.486, 23.719], [8.94, 5.99, 22.204], [1.102, 4.239, 23.298], [0.193, 5.267, 16.616], [5.105, 0.729, 21.713], [8.853, 0.991, 17.858], [5.055, 5.978, 23.67], [5.215, 7.832, 19.335], [1.357, 5.274, 18.578], [9.452, 7.592, 19.084], [0.107, 4.158, 19.653], [5.05, 2.485, 23.667], [9.737, 5.416, 14.83], [1.121, 2.372, 19.042], [1.108, 7.74, 23.308], [1.102, 0.739, 23.302], [4.045, 5.966, 19.99], [3.691, 9.486, 22.196], [7.498, 5.983, 23.729], [8.935, 2.49, 22.194], [9.132, 2.465, 20.076], [10.307, 9.498, 23.689], [3.686, 2.486, 22.19], [4.097, 2.469, 20.111], [7.136, 7.169, 18.966], [3.762, 9.386, 20.028], [9.715, 9.876, 16.156], [7.499, 3.885, 16.501], [6.348, 4.234, 23.296], [10.385, 0.779, 19.462], [8.944, 9.49, 22.208], [2.576, 7.738, 21.913], [4.849, 4.214, 19.401], [1.24, 10.011, 20.04], [9.432, 5.868, 20.129], [7.639, 0.163, 13.403], [8.746, 7.066, 14.171], [7.269, 2.084, 13.602], [7.925, 2.796, 18.206], [7.173, 6.939, 15.506], [6.204, 9.582, 20.032], [0.452, 2.489, 13.173], [7.202, 5.765, 17.34], [6.41, 1.386, 18.606], [1.118, 0.025, 13.096], [3.36, 0.635, 18.052], [8.69, 8.865, 17.506], [6.428, 3.37, 12.266], [1.9, 6.212, 16.124], [8.781, 0.11, 11.77], [5.833, 8.693, 15.565], [9.343, 6.37, 12.339], [7.657, 9.978, 15.284], [1.408, 6.316, 13.203], [9.015, 3.222, 14.527], [2.382, 4.474, 14.039], [5.185, 5.872, 17.695]]}, "structure_after_r2SCAN": {"cell_angstrom": [10.5, 10.5, 29.0], "elements": "O Si O O O O O O Si Si O O O Si O O O Si O O Si O O O Si Si O Si Si Si Si O O O O O O Si Si O Si O Si O O O O O Si Si O O O Si O O O Si O O Si O Si O O Si Si O O O O O Hf O O O Hf O O O O O O O O O Hf O Hf O O O O O O O Hf O O O O O Hf O Hf O O O Hf O Hf Hf Hf O O O Hf O Hf Hf O O O Hf Hf O Hf O Hf O O Hf O O O Hf O Hf Hf Hf O Hf O O Sn Sn O Sn O O O Sn O O O O Sn O O Sn O O Ca Ca O O", "tags": "1100001100011111010100011011000110001000100101011100010010010101011010002121112222112222121221221112211112122222121211112112212221221111121221111111111111111111111111", "positions_angstrom": [[0.321, 4.453, 11.9], [0.832, 1.051, 9.387], [7.84, 9.416, 5.737], [8.157, 5.403, 7.526], [1.144, 0.239, 5.984], [3.814, 4.537, 5.724], [7.289, 8.742, 10.001], [3.636, 5.402, 12.108], [5.002, 1.686, 6.259], [2.759, 5.348, 6.687], [5.724, 2.92, 5.514], [4.803, 3.451, 13.433], [6.952, 0.886, 9.63], [4.598, 9.307, 11.896], [5.037, 9.917, 10.464], [4.766, 7.708, 11.867], [7.448, 3.324, 9.035], [9.293, 4.903, 11.443], [1.737, 1.59, 8.106], [3.183, 9.899, 12.26], [8.158, 5.497, 5.899], [0.932, 2.723, 5.786], [3.029, 6.828, 6.106], [9.273, 5.052, 9.845], [8.462, 8.948, 11.09], [9.995, 9.21, 8.789], [9.792, 8.548, 10.264], [0.944, 2.943, 11.83], [6.322, 9.556, 6.303], [4.019, 7.942, 6.721], [8.679, 4.283, 8.577], [5.267, 5.762, 10.079], [7.74, 8.439, 12.498], [1.177, 5.092, 6.586], [6.14, 9.698, 7.921], [0.122, 8.522, 5.741], [8.285, 3.752, 11.965], [4.744, 5.787, 8.583], [5.435, 4.437, 5.968], [9.903, 0.354, 8.839], [4.976, 6.144, 11.631], [5.652, 0.36, 5.643], [0.051, 3.935, 6.364], [6.33, 5.577, 12.377], [9.838, 3.474, 7.758], [5.417, 2.834, 10.46], [8.956, 8.503, 7.777], [1.511, 10.422, 10.36], [1.701, 9.466, 11.701], [6.246, 2.267, 9.176], [4.578, 7.365, 8.158], [5.369, 8.294, 5.889], [9.338, 4.465, 5.41], [0.409, 0.77, 13.856], [8.583, 6.984, 5.499], [2.973, 9.179, 6.63], [0.628, 2.349, 10.356], [1.333, 9.26, 6.588], [5.412, 1.902, 7.805], [2.483, 3.06, 12.292], [9.041, 8.372, 6.155], [5.514, 9.732, 13.257], [1.845, 1.586, 6.486], [9.386, 0.427, 14.432], [5.596, 4.886, 7.53], [3.369, 4.145, 13.205], [6.33, 9.915, 9.477], [3.397, 1.702, 6.077], [1.616, 7.906, 11.68], [3.217, 5.222, 8.27], [0.969, 8.95, 8.144], [6.674, 5.241, 5.269], [5.193, 7.637, 22.784], [4.707, 9.26, 16.727], [9.15, 5.899, 23.158], [2.449, 3.683, 17.343], [6.331, 10.024, 18.025], [-0.2, 0.2, 17.068], [1.092, 9.395, 23.205], [3.896, 9.386, 23.154], [1.41, 4.14, 21.381], [9.191, 4.15, 21.194], [-0.136, 3.369, 15.831], [-0.7, 8.199, 17.43], [1.092, 5.889, 23.199], [6.666, 0.64, 21.393], [5.192, 0.638, 22.781], [6.338, 9.391, 23.21], [1.107, 2.12, 16.809], [9.197, 0.642, 21.197], [7.942, 6.268, 16.964], [9.142, 2.402, 23.148], [1.416, 0.64, 21.39], [8.536, 3.871, 17.543], [3.947, 7.632, 21.196], [6.669, 7.645, 21.4], [1.101, 9.286, 18.022], [1.412, 1.12, 15.044], [9.049, 7.892, 14.71], [3.939, 4.136, 21.188], [1.086, 2.394, 23.2], [2.269, 7.606, 17.553], [3.652, 0.566, 19.086], [7.809, 9.483, 19.42], [2.017, 5.693, 16.76], [9.199, 7.656, 21.205], [5.673, 4.181, 18.655], [6.663, 4.146, 21.388], [2.53, 5.889, 21.671], [6.333, 2.391, 23.199], [7.781, 5.895, 21.684], [-0.058, 4.143, 22.777], [-0.958, 5.25, 16.201], [3.945, 0.633, 21.193], [7.81, 0.926, 17.492], [3.895, 5.882, 23.15], [3.977, 7.636, 18.859], [0.314, 5.284, 17.981], [8.21, 7.531, 18.603], [-0.919, 4.141, 19.158], [3.891, 2.39, 23.146], [8.464, 5.061, 14.523], [0.071, 2.327, 18.685], [-0.052, 7.645, 22.788], [-0.057, 0.644, 22.782], [2.959, 5.888, 19.525], [2.532, 9.39, 21.676], [6.338, 5.888, 23.208], [7.776, 2.395, 21.674], [8.024, 2.438, 19.577], [9.148, 9.403, 23.168], [2.526, 2.39, 21.67], [2.952, 2.395, 19.605], [5.957, 7.104, 18.483], [2.624, 9.248, 19.505], [8.98, 9.357, 15.979], [6.323, 3.762, 16.139], [5.188, 4.139, 22.776], [9.324, 0.732, 19.021], [7.785, 9.395, 21.688], [1.417, 7.642, 21.392], [3.721, 4.137, 18.97], [0.058, 9.775, 19.536], [8.331, 5.792, 19.578], [7.605, 0.061, 13.188], [7.781, 6.683, 13.626], [6.993, 1.895, 13.255], [6.85, 2.733, 17.804], [6.1, 6.971, 14.85], [4.996, 9.462, 19.327], [0.108, 2.132, 12.985], [6.059, 5.583, 16.98], [5.294, 1.362, 18.159], [0.757, -0.441, 12.889], [2.276, 0.517, 17.644], [7.352, 8.687, 16.971], [6.292, 3.404, 12.155], [0.636, 6.25, 15.483], [8.639, 0.002, 11.54], [5.612, 8.847, 15.09], [9.191, 6.332, 12.162], [7.157, 10.104, 15.077], [1.145, 6.376, 13.177], [8.734, 2.866, 14.303], [2.604, 4.831, 14.436], [4.087, 5.857, 17.189]]}, "run_times": ["melt and quench of 2 cells with the learned potential PET-MAD, 64 runs (166 atoms): 2,030 to 5,473 s each on 4 vCPUs (AMD EPYC, Intel Xeon).", "r²SCAN relaxation, 126 runs (166 atoms): 122 to 878 s each on 16 vCPUs (AMD EPYC, Intel Xeon).", "HSE06 single point, 4 runs (166 atoms): 543 to 712 s each on 16 vCPUs (AMD EPYC, Intel Xeon)."]}